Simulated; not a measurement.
{"formula": "ZrZn5", "space_group": "P6/mmm", "property": "orbital make-up of the electronic states", "method": {"name": "r²SCAN, with Löwdin's projections of the states", "program": "our DFT code", "known_error": "In our tests on 61 crystals, our DFT code and VASP agreed within 0.05 eV on a centre and 1 point on a share nine times in ten, but another choice of orbitals often changes a share by 10 to 60% of itself, and typically moves a centre by 0.1 eV, or by 0.3 for an early metal's d and 0.7 for a metal's p."}, "notes": ["Our DFT code projects the states on free atoms' orbitals, made orthogonal by Löwdin's method, and our own script averages over energy, so counts and shares are approximate.", "A shell's centre is the mean energy of the middle 80% of its filled states, over all its element's atoms, and its marks are the means around their 10% and 90% points. Its count includes its share of the bonds, so a formally empty shell has one too.", "In our tests against measurement (in arXiv:1505.05245 and arXiv:2007.11150), r²SCAN put the d states of Zn and Cd 1.6 to 3.2 eV too high.", "Energies are from the Fermi level, and states are counted down to −17 eV. A shell may have gaps between its marks, so its centre is a mean and needn't be a level. Weight in a distant band can pull a mark far out, and the centre too.", "Densities of states are of both spins, and are converged to about 5%, except beside narrow peaks and in dips. Those at the Fermi level are averaged over about 0.1 eV, so beside a steep edge they take in its tail.", "The rest of the states lies in shells that aren't named, such as most elements' outer s, or in no orbital, as between the atoms. Most metals' empty p shells aren't projected on, so their neighbours' counts and shares take in part of that weight."], "structure": {"cell": {"a": 5.121, "c": 4.059}, "sites": [["Zr", "1a", 0, 0, 0], ["Zn", "2c", "1/3", "2/3", 0], ["Zn", "3g", 0.5, 0, 0.5]], "relaxed_in": "r²SCAN", "starting_structure": "a calculated one from the Alexandria database"}, "values": {"filled_shells": {"Zr 4d": {"electrons_per_atom": 3.7, "centre_eV": -1.78, "lower_mark_eV": -6.0, "upper_mark_eV": -0.2}, "Zn 3d": {"electrons_per_atom": 10.0, "centre_eV": -7.85, "lower_mark_eV": -8.6, "upper_mark_eV": -7.2}}, "states_at_the_fermi_level_per_eV_per_atom": 0.33, "mean_states_per_eV_per_atom_in_ranges_from_the_fermi_level": {"−1.5 to 0 eV": 0.42, "−0.3 to 0 eV": 0.42, "0 to 0.3 eV": 0.23, "0 to 1.5 eV": 0.35}, "shares_at_the_fermi_level_percent": {"Zr 4d": 72, "Zn 3d": 2, "the rest": 26}, "states_at_the_fermi_level_per_eV_per_atom_of_its_element": {"Zr 4d": 1.42, "Zn 3d": 0.009}}, "ground_state": {"method": "r²SCAN", "program": "our DFT code", "energy_above_hull_meV_per_atom": 60, "magnetic_order": "none"}, "notes_on_the_results": {"notes": ["Within 1.5 eV of the Fermi level the density of states, per eV and atom and averaged over about 0.1 eV, is highest (0.52) at the upper end of that range. Within 1.5 eV of the Fermi level it is lowest (0.22) at +0.15 eV."]}, "run_times": {"this_property": ["Our DFT code, r²SCAN single point with density of states (6 atoms, 576 k-points, 3,600-point k-mesh for the density of states): 33 s on 4 vCPUs (Intel Xeon)."]}}